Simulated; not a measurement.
{"formula": "Cr3C", "space_group": "Cmcm", "property": "plasma frequency and Fermi velocity", "method": {"name": "r²SCAN", "program": "The DFT code and BoltzTraP2 26.3.1", "known_error": "In our tests on 28 metals, its plasma frequencies missed the measured ones by 13% in the median and were mostly too high, most of all in the magnets Fe and FeSn, at 1.7 and 2.6 times the measured."}, "notes": ["BoltzTraP2 interpolated the bands from 224 irreducible k-points. The sums over the Fermi surface are at 300 K, without spin–orbit coupling. The plasma frequency is Drude's, unscreened. All electrons are taken to have one mean free path λ, which isn't calculated. Correlations that make electrons heavier are left out.", "These are the figures of the magnetic order that is given, and can change much with that order.", "The remaining notes are on the crystal's structure and ground state.", "r²SCAN puts the magnetic metals Cr, Fe and Co too low in energy beside many of their compounds, so one that has been made can seem unstable, most of all where that element is among its competing phases.", "r²SCAN can give a metal moments that are too large, or that the real one lacks, and can choose the wrong order."], "structure": {"cell": {"a": 2.826, "b": 8.743, "c": 6.569}, "sites": [["Cr", "4c", 0, 0.0708, 0.25], ["Cr", "8f", 0, 0.3514, 0.0627], ["C", "4c", 0, 0.7472, 0.25]], "relaxed_in": "r²SCAN", "starting_structure": "a calculated one from the Alexandria database"}, "values": {"plasma_frequency_eV": 2.48, "rms_fermi_velocity_1e5_m_per_s": 1.82, "resistivity_times_mean_free_path_1e-16_ohm_m2": 15.8, "lowest_plasma_frequency_eV": 1.06, "highest_plasma_frequency_eV": 3.43, "resistivity_times_mean_free_path_along_best_axis_1e-16_ohm_m2": 9.01, "resistivity_times_mean_free_path_along_worst_axis_1e-16_ohm_m2": 74.0}, "ground_state": {"method": "r²SCAN", "program": "dft", "energy_above_hull_meV_per_atom": 116, "magnetic_order": "antiferromagnetic"}, "notes_on_the_results": {"notes": ["The plasma frequency is 3.43 eV along a, 2.34 along c and 1.06 along b, with a root mean square of 2.48. On their own k-mesh, these sums have 0.72 states per eV and atom at the Fermi level.", "The resistivity times λ is 9.01 × 10⁻¹⁶ Ω m² along a, 15.3 along c and 74.0 along b, with a harmonic mean of 15.8."]}, "run_times": {"this_property": ["r²SCAN single point with band energies, 3 runs (16 atoms, 600 k-points, spin-polarised): from 20 s (bands at 90 k-points) to 42 s (bands at 320 k-points) on 16 vCPUs (AMD EPYC), summing to 99 s.", "BoltzTraP2, band interpolation and Boltzmann transport, 2 runs (16 atoms, 22 bands): 4 s (90 irreducible k-points) and 4 s (224 irreducible k-points) on 4 vCPUs (Intel Xeon).", "Together these used 27 vCPU-minutes."]}}